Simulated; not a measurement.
{"formula": "Fe4Ni", "space_group": "Fmmm", "property": "magnetic ground state among collinear orders", "method": {"name": "r²SCAN", "program": "dft", "known_error": "On metals of V to Ni other than oxides and halides in our tests, it told rightly whether a magnet has a net moment or is an antiferromagnet in 82 of 96, made strong magnets' net moments 14% too large on average, and gave moments to 13 of 22 that have no magnetic order. Its competing phases and elements may have used one too. Put on one zero, their energies agreed within 0.13 meV per atom in nine of ten, but about one magnetic run in fifty ended in another state."}, "notes": ["The moments are spins alone, and a site's is that within a sphere whose radius is about 0.4 of its atom's shortest bond.", "A label such as Fe1 counts that element's sites, in the structure's order.", "Moments that are too large can reverse the polarisation's sign, as they do in iron.", "r²SCAN puts the magnetic metals Cr, Fe and Co too low in energy beside many of their compounds, so one that has been made can seem unstable, most of all where that element is among its competing phases.", "In our tests r²SCAN made most magnetic metals' net moments too large, a few by over half. A weak moment can be several times too large, and even a large one may not be real."], "caution": "Some of these results are doubtful; see the notes after them.", "values": {"magnetic_order": "ferromagnetic", "kind_of_order_is_decided_in_this_method": true, "net_moment_μB_per_formula_unit": 11.43, "magnetisation_T": 2.31, "site_moments_μB": {"Fe1": 2.78, "Fe2": 2.84, "Ni": 0.81}, "spin_polarisation_at_fermi_level_percent": -66, "list_of_orders": [{"order": "parallel spins", "energy_meV_per_magnetic_atom": 0}, {"order": "spins opposed in none of the Fe1–Fe1 pairs at 2.47 Å, none of the Fe1–Fe2 pairs at 2.48 Å, none of the Fe1–Fe1 pairs at 2.49 Å and all of the Fe2–Fe2 pairs at 3.85 Å", "energy_meV_per_magnetic_atom": 37}, {"order": "spins opposed in none of the Fe1–Fe1 pairs at 2.47 Å, none of the Fe1–Fe2 pairs at 2.48 Å, all of the Fe1–Fe1 pairs at 2.49 Å and none of the Fe2–Fe2 pairs at 3.85 Å", "energy_meV_per_magnetic_atom": 62}, {"order": "spins opposed in all of the Fe1–Fe1 pairs at 2.47 Å, none of the Fe1–Fe2 pairs at 2.48 Å, none of the Fe1–Fe1 pairs at 2.49 Å and none of the Fe2–Fe2 pairs at 3.85 Å", "energy_meV_per_magnetic_atom": 328}]}, "measured": ["Measured on Fe0.8Ni0.2 (alloy): saturation moment per atom 2.22 μB."], "structure": {"cell": {"a": 2.955, "b": 3.959, "c": 19.691}, "sites": [["Fe", "8i", 0, 0, 0.1991], ["Fe", "8i", 0, 0, 0.4024], ["Ni", "4a", 0, 0, 0]], "relaxed_in": "r²SCAN", "starting_structure": "a calculated one from the Alexandria database"}, "ground_state": {"method": "r²SCAN", "program": "dft", "energy_above_hull_meV_per_atom": 36}, "notes_on_the_results": {"notes": ["By their coarse meshes of k-points, the list's energies can be several meV off.", "The polarisation is averaged over about 0.1 eV, and is negative since it favours the minority spin.", "This is the lowest state found from 23 collinear starts. The list's distances and energies, per Fe or Ni atom, are from rougher runs with fewer k-points, on the structure relaxed from parallel spins. With the two compared states relaxed and with the full k-points, the best other state lies 36 meV per Fe or Ni atom higher. The list leaves out further states, from +94 up."]}}